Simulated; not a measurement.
{"formula": "Zr2VPd", "space_group": "P4/mmm", "property": "orbital make-up of the electronic states", "method": {"name": "r²SCAN, with Löwdin's projections of the states", "program": "our DFT code", "known_error": "In our tests on 61 crystals, our DFT code and VASP agreed within 0.05 eV on a centre and 1 point on a share nine times in ten, but another choice of orbitals often changes a share by 10 to 60% of itself, and typically moves a centre by 0.1 eV, or by 0.3 for an early metal's d and 0.7 for a metal's p."}, "notes": ["Our DFT code projects the states on free atoms' orbitals, made orthogonal by Löwdin's method, and our own script averages over energy, so counts and shares are approximate.", "A shell's centre is the mean energy of the middle 80% of its filled states, over all its element's atoms, and its marks are the means around their 10% and 90% points. Its count includes its share of the bonds, so a formally empty shell has one too.", "Energies are from the Fermi level, and states are counted down to −12 eV, or −17 for Zr 4d and V 3d. A shell may have gaps between its marks, so its centre is a mean and needn't be a level. Weight in a distant band can pull a mark far out, and the centre too.", "Densities of states are of both spins, and are converged to about 5%, except beside narrow peaks and in dips. Those at the Fermi level are averaged over about 0.1 eV, so beside a steep edge they take in its tail.", "The rest of the states lies in shells that aren't named, such as most elements' outer s, or in no orbital, as between the atoms. Most metals' empty p shells aren't projected on, so their neighbours' counts and shares take in part of that weight.", "The remaining notes are on the crystal's structure and ground state.", "r²SCAN can give a metal moments that are too large, or that the real one lacks, and can choose the wrong order."], "structure": {"cell": {"a": 3.347, "c": 6.627}, "sites": [["Zr", "2g", 0, 0, 0.2463], ["V", "1c", 0.5, 0.5, 0], ["Pd", "1d", 0.5, 0.5, 0.5]], "relaxed_in": "r²SCAN", "starting_structure": "a calculated one from the Alexandria database"}, "values": {"filled_shells": {"Zr 4d": {"electrons_per_atom": 3.1, "centre_eV": -1.94, "lower_mark_eV": -4.2, "upper_mark_eV": -0.4}, "V 3d": {"electrons_per_atom": 3.9, "centre_eV": -1.41, "lower_mark_eV": -2.6, "upper_mark_eV": -0.5}, "Pd 4d": {"electrons_per_atom": 9.2, "centre_eV": -3.86, "lower_mark_eV": -4.6, "upper_mark_eV": -2.4}}, "states_at_the_fermi_level_per_eV_per_atom": 0.79, "mean_states_per_eV_per_atom_in_ranges_from_the_fermi_level": {"−1.5 to 0 eV": 1.04, "−0.3 to 0 eV": 0.76, "0 to 0.3 eV": 0.68, "0 to 1.5 eV": 0.91}, "shares_at_the_fermi_level_percent": {"Zr 4d": 54, "V 3d": 23, "Pd 4d": 7, "the rest": 15}, "states_at_the_fermi_level_per_eV_per_atom_of_its_element": {"Zr 4d": 0.85, "V 3d": 0.74, "Pd 4d": 0.22}}, "ground_state": {"method": "r²SCAN", "program": "our DFT code", "energy_above_hull_meV_per_atom": 17, "magnetic_order": "antiferromagnetic"}, "notes_on_the_results": {"notes": ["Within 1.5 eV of the Fermi level the density of states, per eV and atom and averaged over about 0.1 eV, is highest (1.68) at −1.25 eV. It stays above half of that from −1.93 to −0.88 eV, which reaches beyond those 1.5 eV. Within 1.5 eV of the Fermi level it is lowest (0.62) at −0.65 eV."]}, "run_times": {"this_property": ["Our DFT code, r²SCAN single point with density of states (8 atoms, 363 k-points, 2,000-point k-mesh for the density of states, spin-polarised): 20 s on 16 vCPUs (Intel Xeon)."]}}